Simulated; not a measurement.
{"film": "amorphous In–Ga oxide (In:Ga = 1:5)", "defect": "one added F", "series": "Added F atoms in amorphous In–Ga oxide (In:Ga = 1:5), from site to site", "method": "Plane-wave PAW DFT in our DFT code, at the one k-point (¼, ¼, ¼) and at the film's own fixed lattice. r²SCAN found the structures, with the middle of a smooth cutoff at 330 eV in the searches and then at 540 eV. HSE06, DD-PBE0 and HISS are single points at those structures, at 510 eV. DD-PBE0 has 1/ε∞ = 0.298 of exact exchange, by the film's calculated ε∞, and HISS is a double range-separated hybrid. An even number of electrons was relaxed without spin, and then tested for a lower magnetic state in r²SCAN, but not in the hybrids. \"HSE06, relaxed\" is no single point, but has each structure converged again in HSE06. At each charge DFT relaxed starting structures about the site. Where a first round of those gave a form of the wanted sort, with an even number of electrons, a learned potential proposed more. The lowest form of that sort was taken, which needn't be the lowest in the cell. Where hops were searched, it then settled, step by step, into any lower minimum that it reaches with its charge kept, either over less than 0.2 eV or, if that minimum is no hop away, by a way no higher than its lowest hop. The film wasn't annealed about it. Only the ion F⁻ was searched, between the film's atoms or in the place of an O that it pushes out. The first starts lay within about 3.5 Å of the chosen O, and were followed wherever they relaxed to. A formation energy has the Fermi level at the same method's conduction edge, counts F from ½F₂ at rest, and has Kumagai and Oba's correction for a charge's images. The edges are from a 2×2×2 mesh through Γ. Electrons that spread over more than a quarter of the atoms are the band's, and give no value. Atoms' charges and spins, lengths and harmonic wavenumbers are r²SCAN's, the last with all but the defect's own atoms held. A free energy adds the ideal gases, those atoms' modes and an O₂'s spin states, less the chosen O's three modes for each O of the film that those atoms include or replace, and no other change in the film's vibrations or edges. To see whether the glass itself had relaxed, each of r²SCAN's forms was undone and relaxed, which can miss a gain. A form one hop away wasn't, and may include one. It's the end of a hop that was recorded, and others may end lower. In, Ga and Zn count as bonded to O, F or N within 2.65, 2.35 and 2.5 Å, and to Cl within 0.35 more. Two anions are bonded within 2.1 Å, or 2.3 with Cl. A metal's count of O leaves out an added O₂. Its bond to O is broken or made if it passes that length by 0.15 Å on both sides. Coordinates are in Å from the middle of the defect's anions, or from the O that has most of a lone hole, as are a form's distances to the chosen site and to other forms. The film's change leaves out any atom that is added or taken out, with its bonds.", "film's_making": "The film is modelled by 8 cubic, periodic and stoichiometric cells of 180 atoms, with no surface and no hydrogen of their own. A learned potential cooled each from a melt, at 10 K/ps from 1,900 to 700 K, at no pressure. r²SCAN relaxed the cells to zero pressure, though a cube keeps a shear stress of about 1 GPa, and aged them: it put a vacancy (neutral, and +2) or a proton at each O, or a hydride beside each metal atom, relaxed, undid that and relaxed again, and kept any form that was over 0.04 eV lower with no O–O or metal–metal bond. A wider search can still find lower ones. A sputtered or ALD film isn't made so, and its structure may differ.", "known_errors": "At 30 sites of ten such defects in three compositions, r²SCAN's search was repeated with up to twice the starts and other random shakes. Of their 55 forms, 51 kept their energy within 0.05 eV. The other four differed by 0.3 to 0.5 eV (20 to 35% of r²SCAN's mean gap), two each way, so a search can miss a lower form. In cells four times as large, relaxed again in r²SCAN at the lower cutoff and with no new search, 55 formation energies moved by 0.13 eV, and 39 levels by 0.12 (root mean squares; both about 9% of that gap). Those of charged added O, of two holes and of two trapped electrons moved by up to 0.5. At the same structures, 16 r²SCAN levels differed in VASP by 0.04 eV, and 47 formation energies by 0.08 (root mean squares; 3 and 6% of that gap).", "lab_check": "No energy or level of this defect in an amorphous film was compared with a measurement, so those and their trends with composition are unchecked. In crystals, the enthalpies of making ZnF₂ and GaF₃ from their metals' oxides and F₂, with O₂ given off, were compared with measured ones, at 298 K and with r²SCAN's harmonic modes. HSE06's were 2.5% off (0.05 eV for each F; a root mean square), within our bar of 0.2 eV, r²SCAN's and DD-PBE0's 3%, and HISS's 6%. HSE06's gap of amorphous InGaZnO₄ is 21% under measured ones, and DD-PBE0's and HISS's are 8 to 9% over.", "cell": {"atoms": "In12 Ga60 O108", "side_Å": 12.97, "film's_density_g/cm³": 5.5}, "site": "cell 1, site 114, an O that was chosen at random, apart from its cell's others", "cell's_gap_eV": {"r²SCAN": 2.09, "HSE06": 3.2, "DD-PBE0": 4.38, "HISS": 4.18, "HSE06, relaxed": 3.23}, "calculated_static_permittivity_in_the_correction": 11.8, "charges": [{"charge": "−1", "starting_structures": "45", "it_is": "a fluoride ion", "its_anions": [{"atom": "F", "its_metals_(and_how_many_O_each_has)": "Ga at 1.83 Å (3 O), In at 2.15 Å (5 O)", "Bader_charge_e": -0.77}], "from_the_chosen_site_Å": 4.65, "film's_change": {"furthest_move": "O by 1.47 Å", "move_over_0.5_Å": "5 O and 1 Ga", "bonds_broken": "2 In–O and 3 Ga–O", "bonds_made": "3 Ga–O"}, "atoms_within_3.5_Å_xyz": "F 0.00 0.00 0.00; Ga -1.22 1.25 0.55; In -0.79 -1.51 -1.32; O -0.16 0.00 -2.65; O -1.59 0.54 2.18; O 2.54 0.42 -1.16; O -0.24 2.75 0.68; Ga 1.30 1.08 -2.41; O -2.74 -0.80 -0.82; O -0.58 -2.97 0.14; O 1.40 0.67 2.74; O -2.68 1.76 -0.46; O 1.41 -2.45 -1.65", "its_own_atoms'_wavenumbers_cm⁻¹": [506, 326, 189], "formation_energy_eV": {"r²SCAN": -3.22, "HSE06": -3.24, "DD-PBE0": -3.81, "HISS": -3.9, "HSE06, relaxed": -3.27}, "of_which_the_images'_correction_in_r²SCAN_eV": 0.13, "to_add_for_a_free_energy_eV": {"against": "1 bar of F₂"}}], "notes": ["At charge −1, this is the form into which it settled while its hops were searched, 0.17 eV under the first search's lowest in r²SCAN."], "note_on_the_runs": "A run of rough relaxations has up to four, with the time of all and the steps of the longest.", "run_times": ["rough r²SCAN relaxations of a search, in our DFT code, 15 runs (180 to 181 atoms): 78 to 1,229 s each on 4 vCPUs (AMD EPYC, AMD EPYC 9755, Intel Xeon).", "relaxations with a learned potential, and not DFT (181 atoms): 6 s on one shared H100.", "r²SCAN relaxation and single point, in our DFT code, 3 runs (180 to 181 atoms): 243 to 399 s each on 8 vCPUs (AMD EPYC, AMD EPYC 9755, Intel Xeon).", "single points in HSE06, DD-PBE0, HISS, with the search for lower states, in our DFT code, 2 runs (181 atoms): 40 to 43 s each on one H100.", "HSE06 relaxation and single point, in our DFT code, 2 runs (181 atoms): 22 to 23 s each on one H100.", "r²SCAN force constants by finite differences, in our DFT code, 3 runs (180 to 181 atoms): 263 to 459 s each on 8 vCPUs (AMD EPYC 9755, Intel Xeon).", "the molecule F₂ in each method, with its modes, in our DFT code (2 atoms): 280 s on 8 vCPUs (Intel Xeon).", "rough r²SCAN relaxations of a search, in our DFT code (180 atoms): 7 s on one H200.", "r²SCAN relaxation and single point, in our DFT code (180 atoms): 11 s on one H200.", "single points in HSE06, DD-PBE0, HISS, with the search for lower states, in our DFT code (180 atoms): 41 s on one H200.", "HSE06 relaxation and single point, in our DFT code (180 atoms): 24 s on one H200.", "single points in r²SCAN, HSE06, DD-PBE0, HISS, with the search for lower states, in our DFT code (180 atoms): 135 s on one H200.", "single points in HSE06, with the search for lower states, in our DFT code (180 atoms): 35 s on one H200."]}